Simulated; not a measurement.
{"formula": "BaSrRu2O8", "space_group": "R-3", "property": "altermagnetism and spin splitting", "method": {"name": "r²SCAN", "program": "dft", "known_error": "Its classing of a given order agreed with a second analysis for all 137 antiferromagnets in our tests, so it is as sure as the calculated order and structure."}, "notes": ["In the calculated order, spins are opposed in all of the Ru–Ru pairs at 4.82 Å and in none at 4.98 Å. The real crystal's pattern can be another.", "The remaining notes are on the crystal's structure and ground state.", "r²SCAN can choose the wrong magnetic order, or give one to a crystal that really has none."], "caution": "The crystal's structure or ground state is in some doubt; see the notes after the results.", "values": {"is_altermagnet": false, "largest_spin_moment_within_a_sphere_μB": 0.8}, "structure": {"cell": {"a": 5.5, "c": 22.365}, "sites": [["Ba", "3a", 0, 0, 0], ["Sr", "3b", 0, 0, 0.5], ["Ru", "6c", 0, 0, 0.2523], ["O", "6c", 0, 0, 0.3314], ["O", "18f", 0.0036, 0.3801, 0.4354]], "relaxed_in": "r²SCAN", "starting_structure": "a calculated one from the Alexandria database"}, "ground_state": {"method": "r²SCAN", "program": "dft", "energy_above_hull_meV_per_atom": 78, "magnetic_order": "antiferromagnetic"}, "notes_on_the_results": {"notes": ["It isn't an altermagnet, since a translation takes one spin's atoms to the other's, which makes the two spins' bands the same at every k-point. None of the orders that were searched is one.", "The remaining notes are on the crystal's structure and ground state.", "Without a U, the gap in r²SCAN of a compound with moments on an open d shell can be several times too narrow.", "The ground state leaves out spin–orbit coupling, which is strong on Ru, and can change or remove the moments, and with them the order and any gap."]}}